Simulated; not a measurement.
{"what": "the Si 2p and O 1s XPS lines at a defect", "defect": "a vacancy of O", "place": "3.1 Å into the amorphous SiO₂ from interface 1, amorphous HfO₂ under amorphous SiO₂", "stack": "amorphous HfO₂ on amorphous SiO₂", "series": ["XPS lines: the vacancy at site 196 in a stack of amorphous HfO₂ on amorphous SiO₂, and in stacks of the same bonding, by the share of Zr among Hf and Zr"], "model": "The clean cell has 225 atoms and is 11.0 × 11.0 Å in the plane. It repeats 12 Å of amorphous HfO₂ and 12 Å of amorphous SiO₂, with no vacuum. The periodic stack has 12 Å of amorphous HfO₂ and 12 Å of amorphous SiO₂, with two abrupt interfaces and no hydrogen. Both glasses were melted and quenched together, with walls to keep their cations from mixing, on the learned potential NEP89, and then annealed on the learned potential PET-MAD, while a restraint kept the layers from polarising along the normal. This one was chosen from 12 that r²SCAN relaxed, by their energies, gaps, built-in fields and odd coordinations. r²SCAN aged it by keeping whichever of 441 local disturbances lowered it, and relaxed its atoms and its period at a fixed area. It is one model of many possible local structures.", "method": "XPS binding energies by ΔSCF in VASP 6.6.1, with plane waves to 420 eV and PAW potentials, in the screened hybrid HSE06, the meta-GGA r²SCAN and the GGA PBEsol, each self-consistent. A binding energy is the total energy with one core electron taken from one atom, less the ground state's, with the atoms held. The valence electrons relax about the hole. The hole is spherical and has no spin, and the other core electrons are frozen, so there are no multiplets, spin–orbit splittings, satellites or widths. The structures were relaxed beforehand in our DFT code's HSE06. The runs have the one k-point (¼, ¼, ¼). The electron leaves the cell, and the hole's periodic images are removed by this study's own solution of Komsa and Pasquarello's model, with the layers' calculated optical permittivities. That leaves a lone hole at its nearest interface, with the thick layer on each side going on for ever, and with any layer of under 8.5 Å between them as it is. No layer has free carriers. The defect has the lowest form that a search found near its site, from starts that were built by rule or proposed by learned potentials. It's named as it was built, and its bonds show what it became. Only a few of the added and near atoms have a hole. Most near ones were picked for a bond to an added atom or for the largest change of their potential in our DFT code, so they aren't typical. Each charge has the spin that a search for lower electronic states found in our DFT code, and keeps it with the hole. Of the charges that stayed at the defect, those given are up to three that HSE06 has lowest as the Fermi level crosses the gap of amorphous HfO₂, with the one at its top, and the neutral one of a bare O vacancy. None under −4 was tried, and those over +4 only for some impurities and added protons. The defect's own images are removed by that model too, with static permittivities, and its cell is lined up with the clean stack at the far atoms. The PAW files are Hf_sv_GW, O and Si_GW. VASP's warning from BRMIX comes once, as a charged cell's run starts from neutral atoms' densities, and is harmless there. Where mixing didn't settle, a run went on by direct minimisation, and any error from FEXCP is that first try's.", "known_errors": "Against measurements, this study's HSE06 values (r²SCAN's at metals) were off on average by 0.32 eV (28.4%) in 55 shifts of atoms at interfaces or defects (with the right sign in 50 of the 51 of 0.3 eV or more), 0.33 eV (12.1%) in 16 shifts between layers (with the right sign in 16 of the 16 of 0.3 eV or more) and 0.42 eV (42% of a typical shift of 1 eV) in 38 lines counted from another element's or from a metal's Fermi level. Our marks are 25% with nine right signs in ten for each of the first two groups, and 0.5 eV for the third. By those, the first misses. Without GeO₂'s values, whose miss led us to change Ge's PAW file, the first group was 0.29 eV (26.6%) off, and the first misses. 49 more measured values have no calculated one. A measured peak's assignment to a bonding is itself often inferred, and some were measured on another shell, as Ga's and Ge's 3d. Of the shifts in the first two groups, Si's 36 were 0.20 eV (10.8%) off; O's 12 were 0.50 eV (32.1%) off. As a test of the frozen core, HSE06's shifts between gas molecules were set against all-electron ΔSCF in PySCF: Si 2p was, on average over 5 shifts, 0.26 eV (12%) too large; O 1s was, on average over 15 shifts, 0.02 eV (1%) off. In r²SCAN, a cell of twice the area moved six shifts in three clean stacks by up to 0.04 eV (4% of a shift of 1 eV), and a 4 × 4 mesh of k-points by up to 0.01. A shift between two layers includes this model's interface dipole. Its error can only be judged from the band offsets, which have the functional's own error too. In our DFT code's HSE06 its barrier for holes from amorphous HfO₂ into amorphous SiO₂, as a mean over its interfaces, is 0.37 eV (36%) under the median of 2 laboratories' measurements. Over this study's defects the size checks average 0.02, 0.03 and 0.07 eV at charges 0, ±1 and ±2 (about 9, 3 and 6% of the initial-state changes), though far-reaching forms have none. At ±3 and ±4, where few have one, the correction for the defect's images averages 0.4 eV (25%). No higher charge has one, so those are the least sure. ", "notes": ["With the defect in charge +2, 7 bonds beyond the defect's own atoms have formed or broken, so the changes include a rearrangement of the stack.", "The Fermi levels given are this cell's. With the changes of HSE06's energies in a cell of twice the area, another charge is the lowest over 1% of the gap, and charge −2 is never the lowest.", "An unpaired electron splits the lines of the atoms that it lies on, and the values are of the mean.", "A hole and its periodic images can pull an empty level under the filled ones, and the lowest state then has electrons in that level, which sudden photoemission need not put there. Where that happened or was likely, or the run didn't settle, the value is instead that of the state which direct minimisation reaches from the ground state's orbitals, with no empty bands, of which VASP warns. That is so in r²SCAN and PBEsol for Si155 in charge +2."], "conventions": "A shift is positive where the binding energy is higher, and counts from a layer's mean line in the clean stack: Si 2p from that of the amorphous SiO₂ and O 1s from that of the amorphous HfO₂. A mean line is that of the layer's regular inner atoms, with their mean initial state and the mean screening of up to three of them. A shift's initial-state part is that of the core's Kohn–Sham level in the ground state, and its final-state part is the rest, which comes from how the hole is screened. Each binding energy is calculated as a difference from the same line in a gas, and put on an absolute scale by the measured Si 2p at 107.3 eV in SiH₄ (as given in Ozaki, arXiv:1607.05544, 2016) and O 1s at 539.9 eV in H₂O (as given in Huang, J. Chem. Theory Comput., 20, 7990, 2024). A shift uses no measured value. The valence edge of amorphous HfO₂ is its bulk's, at the layer's middle in the clean stack, in each functional's own bands, and a crystal's includes spin–orbit coupling. Its distance from this cell's last filled level is our DFT code's, with r²SCAN's for PBEsol. A measurement from the Fermi level is higher by that level's height over the edge. An IAO charge is an atom's charge in our DFT code's intrinsic atomic orbitals, in HSE06, without the hole. Atoms keep their numbers in the clean stack. A depth counts from the plane that divides two layers, which an interface's own atoms can lie on either side of. Interface 1 is amorphous HfO₂ under amorphous SiO₂. Interface 2 is amorphous HfO₂ over amorphous SiO₂. Added atoms follow the last. A change is an atom's binding energy with the defect, less its own in the clean stack. Places in Å count from the defect's centre, with z across the layers. In the model of the images the defect is three Gaussian charges of either sign, at that centre and 4 Å above and below it, which add up to its own and are fitted to the far atoms' levels. A size check is what a cell of twice the area, relaxed again, would add to a line's initial-state part, going by the potential at that atom in our DFT code's HSE06. The values don't include it.", "mean_lines_of_the_clean_stack": [{"line": "O 1s", "layer": "amorphous HfO₂", "inner_atoms": 38, "of_which_a_hole_counts_in_the_mean": 3, "shift_eV": "the zero", "O 1s binding energy from the valence edge of amorphous HfO₂, eV": {"HSE06": 527.54, "r²SCAN": 528.27, "PBEsol": 528.68}, "standard_deviation_of_their_initial_state_shifts_in_PBEsol_eV": 0.28, "slope_of_the_layer's_initial_state_shifts_along_z_in_PBEsol_eV_per_nm": -0.24, "part of the line that is screening by the other layers, in the continuum model, eV": 0.06}, {"line": "Si 2p", "layer": "amorphous SiO₂", "inner_atoms": 16, "of_which_a_hole_counts_in_the_mean": 3, "shift_eV": "the zero", "Si 2p binding energy from the valence edge of amorphous HfO₂, eV": {"HSE06": 100.16, "r²SCAN": 100.88, "PBEsol": 100.97}, "standard_deviation_of_their_initial_state_shifts_in_PBEsol_eV": 0.2, "slope_of_the_layer's_initial_state_shifts_along_z_in_PBEsol_eV_per_nm": -0.17, "part of the line that is screening by the other layers, in the continuum model, eV": -0.11}, {"line": "O 1s", "layer": "amorphous SiO₂", "inner_atoms": 34, "of_which_a_hole_counts_in_the_mean": 3, "shift_eV": {"HSE06": 1.75, "r²SCAN": 1.81, "PBEsol": 1.71}, "O 1s binding energy from the valence edge of amorphous HfO₂, eV": {"HSE06": 529.28, "r²SCAN": 530.08, "PBEsol": 530.39}, "standard_deviation_of_their_initial_state_shifts_in_PBEsol_eV": 0.18, "slope_of_the_layer's_initial_state_shifts_along_z_in_PBEsol_eV_per_nm": -0.17, "part of the line that is screening by the other layers, in the continuum model, eV": -0.1}], "the_same_atoms_in_the_clean_stack": [{"atom": "Si155", "place": "3.5 Å into the amorphous SiO₂ from interface 1", "bonds_angstrom": {"O192": 1.596, "O182": 1.607, "O200": 1.629, "O196": 1.653}, "iao_charge": 1.85, "Si 2p shift, eV": {"HSE06": 0.2, "r²SCAN": 0.2, "PBEsol": 0.2}, "parts_of_PBEsol's_shift_eV": {"initial_state": 0.26, "final_state": -0.06}}, {"atom": "Si134", "place": "1.9 Å into the amorphous SiO₂ from interface 1", "bonds_angstrom": {"O95": 1.601, "O58": 1.609, "O196": 1.616, "O83": 1.665}, "iao_charge": 1.82, "Si 2p shift, eV": {"HSE06": 0.4, "r²SCAN": 0.38, "PBEsol": 0.34}, "parts_of_PBEsol's_shift_eV": {"initial_state": 0.54, "final_state": -0.2}}, {"atom": "O180", "place": "0.9 Å into the amorphous HfO₂ from interface 1", "bonds_angstrom": {"Si153": 1.633, "Hf34": 2.193, "Hf23": 2.202}, "bond_angles_degrees": [100, 108, 135], "iao_charge": -0.85, "O 1s shift, eV": {"HSE06": 0.92, "r²SCAN": 0.92, "PBEsol": 0.86}, "parts_of_PBEsol's_shift_eV": {"initial_state": 0.29, "final_state": 0.57}}], "with_the_defect": [{"charge": "+2", "net_spin_moment_mu_B": 0, "Fermi levels at which our DFT code's HSE06 has it lowest of the charges that stayed at the defect, in eV over the valence edge of amorphous HfO₂ where that layer comes nearest, in a gap of 5.55 eV": [0.0, 2.76], "place": "3.1 Å into the amorphous SiO₂ from interface 1", "new_bonds_angstrom": {"Hf23–O71": 2.38, "Hf39–O105": 2.62, "Si134–O180": 1.74}, "broken_bonds_angstrom": {"Hf5–O170": 2.87, "Hf23–O83": 3.45, "Hf28–O89": 3.01, "Hf34–O180": 3.37, "Hf35–O43": 2.97}, "atoms_with_a_hole": [{"atom": "Si155", "which": "2.2 Å from the defect's centre", "place": "3.6 Å into the amorphous SiO₂ from interface 1", "bonds_angstrom": {"O192": 1.537, "O182": 1.544, "O200": 1.559}, "bond_angles_degrees": [110, 124, 126], "iao_charge": 1.94, "Si 2p shift, eV": {"HSE06": 2.33, "r²SCAN": 2.21, "PBEsol": 2.1}, "parts_of_PBEsol's_shift_eV": {"initial_state": 2.27, "final_state": -0.17}, "change_eV": {"HSE06": 2.13, "r²SCAN": 2.01, "PBEsol": 1.9}, "parts_of_PBEsol's_change_eV": {"initial_state": 2.01, "final_state": -0.11}, "size_check_eV": 0.02}, {"atom": "Si134", "which": "2.2 Å from the defect's centre", "place": "1.6 Å into the amorphous SiO₂ from interface 1", "bonds_angstrom": {"O95": 1.569, "O83": 1.584, "O58": 1.623, "O180": 1.737}, "iao_charge": 1.79, "Si 2p shift, eV": {"HSE06": 0.82, "r²SCAN": 0.78, "PBEsol": 0.71}, "parts_of_PBEsol's_shift_eV": {"initial_state": 0.94, "final_state": -0.23}, "change_eV": {"HSE06": 0.43, "r²SCAN": 0.4, "PBEsol": 0.37}, "parts_of_PBEsol's_change_eV": {"initial_state": 0.39, "final_state": -0.02}, "size_check_eV": 0.09}, {"atom": "O180", "which": "3.7 Å from the defect's centre", "place": "0.1 Å into the amorphous HfO₂ from interface 1", "bonds_angstrom": {"Si153": 1.704, "Si134": 1.737, "Hf23": 2.27}, "bond_angles_degrees": [86, 112, 116], "iao_charge": -0.88, "O 1s shift, eV": {"HSE06": 2.75, "r²SCAN": 2.74, "PBEsol": 2.54}, "parts_of_PBEsol's_shift_eV": {"initial_state": 1.61, "final_state": 0.93}, "change_eV": {"HSE06": 1.83, "r²SCAN": 1.81, "PBEsol": 1.68}, "parts_of_PBEsol's_change_eV": {"initial_state": 1.32, "final_state": 0.36}, "size_check_eV": 0.03}], "near_atoms_angstrom": {"O83": [0.12, -0.77, -1.03], "O182": [0.51, 1.01, 1.68], "Si155": [1.13, 1.79, 0.5], "Si134": [-1.38, -0.89, -1.5], "O192": [0.36, 2.36, -0.7], "O58": [-2.19, 0.52, -1.5], "Si131": [1.2, -1.89, -1.54], "O168": [-1.92, 0.51, 1.88], "O76": [2.45, -1.48, -0.63], "Si121": [-0.67, 0.77, 2.79], "O95": [-1.93, -2.24, -0.93], "O161": [0.15, 1.25, -3.04], "O200": [2.64, 2.08, 0.78], "Si126": [-0.11, 2.63, -2.28], "O111": [-1.75, -2.13, 2.29], "O61": [0.74, -3.41, -1.18], "O93": [-0.28, -0.5, 3.68], "O180": [-1.68, -0.98, -3.21]}, "PBEsol's initial-state changes of the near atoms' lines, with no hole, eV": {"O83 1s": 0.32, "O182 1s": 2.09, "Si155 2p": 2.01, "Si134 2p": 0.39, "O192 1s": 2.05, "O58 1s": 0.45, "Si131 2p": 0.54, "O168 1s": 0.91, "O76 1s": 0.52, "Si121 2p": 1.16, "O95 1s": 0.47, "O161 1s": 0.79, "O200 1s": 1.74, "Si126 2p": 0.95, "O111 1s": 0.69, "O61 1s": 0.5, "O93 1s": 0.81}}, {"charge": "0", "net_spin_moment_mu_B": 0, "Fermi levels at which our DFT code's HSE06 has it lowest of the charges that stayed at the defect, in eV over the valence edge of amorphous HfO₂ where that layer comes nearest, in a gap of 5.55 eV": [2.77, 4.98], "place": "3.1 Å into the amorphous SiO₂ from interface 1", "new_bonds_angstrom": {"Si134–Si155": 2.58}, "atoms_with_a_hole": [{"atom": "Si155", "which": "1.4 Å from the defect's centre", "place": "3.3 Å into the amorphous SiO₂ from interface 1", "bonds_angstrom": {"O192": 1.604, "O182": 1.609, "O200": 1.649, "Si134": 2.575}, "iao_charge": 1.47, "Si 2p shift, eV": {"HSE06": -0.37, "r²SCAN": -0.43, "PBEsol": -0.36}, "parts_of_PBEsol's_shift_eV": {"initial_state": 0.31, "final_state": -0.67}, "change_eV": {"HSE06": -0.57, "r²SCAN": -0.64, "PBEsol": -0.56}, "parts_of_PBEsol's_change_eV": {"initial_state": 0.04, "final_state": -0.6}, "size_check_eV": -0.02}, {"atom": "Si134", "which": "1.4 Å from the defect's centre", "place": "2.0 Å into the amorphous SiO₂ from interface 1", "bonds_angstrom": {"O58": 1.626, "O95": 1.638, "O83": 1.684, "Si155": 2.575}, "iao_charge": 1.31, "Si 2p shift, eV": {"HSE06": -0.35, "r²SCAN": -0.42, "PBEsol": -0.35}, "parts_of_PBEsol's_shift_eV": {"initial_state": 0.43, "final_state": -0.78}, "change_eV": {"HSE06": -0.75, "r²SCAN": -0.8, "PBEsol": -0.69}, "parts_of_PBEsol's_change_eV": {"initial_state": -0.11, "final_state": -0.58}, "size_check_eV": -0.02}, {"atom": "O180", "which": "4.5 Å from the defect's centre", "place": "0.9 Å into the amorphous HfO₂ from interface 1", "bonds_angstrom": {"Si153": 1.636, "Hf23": 2.189, "Hf34": 2.218}, "bond_angles_degrees": [99, 108, 135], "iao_charge": -0.85, "O 1s shift, eV": {"HSE06": 0.88, "r²SCAN": 0.9, "PBEsol": 0.83}, "parts_of_PBEsol's_shift_eV": {"initial_state": 0.29, "final_state": 0.54}, "change_eV": {"HSE06": -0.04, "r²SCAN": -0.03, "PBEsol": -0.03}, "parts_of_PBEsol's_change_eV": {"initial_state": 0.0, "final_state": -0.03}, "size_check_eV": -0.03}], "near_atoms_angstrom": {"Si155": [0.48, 1.26, 0.27], "Si134": [-0.76, -0.56, -1.06], "O182": [-0.61, 1.57, 1.42], "O83": [0.31, -1.06, -2.26], "O58": [-1.77, 0.45, -1.85], "O200": [1.94, 1.4, 1.02], "O192": [0.42, 2.45, -0.79], "O95": [-1.61, -1.96, -0.88], "O76": [2.45, -1.53, -0.92], "Si121": [-0.96, 0.97, 2.85], "Si131": [1.39, -2.25, -1.92], "O93": [-0.05, -0.3, 3.26], "O111": [-1.69, -1.94, 2.08], "O161": [0.28, 1.57, -3.23], "Si126": [-0.05, 2.83, -2.29], "O51": [-3.62, -0.01, 0.41], "O61": [0.68, -3.44, -1.1], "O180": [-1.89, -1.03, -3.96]}, "PBEsol's initial-state changes of the near atoms' lines, with no hole, eV": {"Si155 2p": 0.04, "Si134 2p": -0.11, "O182 1s": 0.21, "O83 1s": 0.0, "O58 1s": -0.04, "O200 1s": 0.13, "O192 1s": 0.06, "O95 1s": -0.06, "O76 1s": 0.07, "Si121 2p": 0.09, "Si131 2p": 0.01, "O93 1s": 0.18, "O111 1s": 0.09, "O161 1s": -0.04, "Si126 2p": -0.05, "O51 1s": 0.09, "O61 1s": 0.0}}, {"charge": "−1", "net_spin_moment_mu_B": 1, "hirshfeld_spins_in_dft's_HSE06": {"Si134": 0.29, "Si155": 0.41}, "Fermi levels at which our DFT code's HSE06 has it lowest of the charges that stayed at the defect, in eV over the valence edge of amorphous HfO₂ where that layer comes nearest, in a gap of 5.55 eV": [5.0, 5.5], "place": "3.1 Å into the amorphous SiO₂ from interface 1", "new_bonds_angstrom": {"Hf23–O58": 2.7}, "atoms_with_a_hole": [{"atom": "Si155", "which": "1.6 Å from the defect's centre", "place": "3.3 Å into the amorphous SiO₂ from interface 1", "bonds_angstrom": {"O182": 1.645, "O192": 1.647, "O200": 1.678}, "bond_angles_degrees": [99, 101, 106], "iao_charge": 1.24, "Si 2p shift, eV": {"HSE06": -2.37, "r²SCAN": -2.39, "PBEsol": -2.18}, "parts_of_PBEsol's_shift_eV": {"initial_state": -1.28, "final_state": -0.9}, "change_eV": {"HSE06": -2.57, "r²SCAN": -2.59, "PBEsol": -2.38}, "parts_of_PBEsol's_change_eV": {"initial_state": -1.54, "final_state": -0.84}, "size_check_eV": -0.01}, {"atom": "Si134", "which": "1.5 Å from the defect's centre", "place": "2.1 Å into the amorphous SiO₂ from interface 1", "bonds_angstrom": {"O95": 1.689, "O58": 1.701, "O83": 1.782}, "bond_angles_degrees": [91, 91, 100], "iao_charge": 0.99, "Si 2p shift, eV": {"HSE06": -2.19, "r²SCAN": -2.23, "PBEsol": -2.01}, "parts_of_PBEsol's_shift_eV": {"initial_state": -1.06, "final_state": -0.95}, "change_eV": {"HSE06": -2.58, "r²SCAN": -2.61, "PBEsol": -2.35}, "parts_of_PBEsol's_change_eV": {"initial_state": -1.6, "final_state": -0.75}, "size_check_eV": -0.09}, {"atom": "O180", "which": "4.6 Å from the defect's centre", "place": "1.0 Å into the amorphous HfO₂ from interface 1", "bonds_angstrom": {"Si153": 1.634, "Hf34": 2.127, "Hf23": 2.201}, "bond_angles_degrees": [102, 104, 138], "iao_charge": -0.83, "O 1s shift, eV": {"HSE06": 0.54, "r²SCAN": 0.57, "PBEsol": 0.52}, "parts_of_PBEsol's_shift_eV": {"initial_state": -0.02, "final_state": 0.54}, "change_eV": {"HSE06": -0.38, "r²SCAN": -0.36, "PBEsol": -0.34}, "parts_of_PBEsol's_change_eV": {"initial_state": -0.32, "final_state": -0.02}, "size_check_eV": -0.05}], "near_atoms_angstrom": {"Si134": [-0.88, -0.67, -0.97], "Si155": [0.82, 1.33, 0.2], "O182": [-0.16, 1.62, 1.49], "O83": [0.27, -1.12, -2.26], "O58": [-1.7, 0.37, -2.04], "O192": [0.45, 2.61, -0.77], "O95": [-1.75, -2.1, -1.19], "O200": [2.29, 1.69, 0.93], "Si121": [-0.78, 0.96, 2.78], "O76": [2.45, -1.56, -0.91], "Si131": [1.37, -2.27, -1.89], "O93": [0.0, -0.37, 3.3], "O111": [-1.72, -2.0, 2.13], "O168": [-2.27, 0.48, 2.56], "O51": [-3.61, 0.02, 0.31], "O161": [0.4, 1.62, -3.22], "Si126": [-0.02, 2.85, -2.28], "O180": [-1.98, -1.1, -4.04]}, "PBEsol's initial-state changes of the near atoms' lines, with no hole, eV": {"Si134 2p": -1.6, "Si155 2p": -1.54, "O182 1s": -0.88, "O83 1s": -0.79, "O58 1s": -0.63, "O192 1s": -0.89, "O95 1s": -1.12, "O200 1s": -1.06, "Si121 2p": -0.57, "O76 1s": -0.43, "Si131 2p": -0.48, "O93 1s": -0.42, "O111 1s": -0.32, "O168 1s": -0.45, "O51 1s": -0.26, "O161 1s": -0.44, "Si126 2p": -0.52}}, {"charge": "−2", "net_spin_moment_mu_B": 0, "Fermi levels at which our DFT code's HSE06 has it lowest of the charges that stayed at the defect, in eV over the valence edge of amorphous HfO₂ where that layer comes nearest, in a gap of 5.55 eV": [5.51, 5.55], "place": "3.1 Å into the amorphous SiO₂ from interface 1", "new_bonds_angstrom": {"Hf23–O58": 2.41}, "atoms_with_a_hole": [{"atom": "Si155", "which": "1.8 Å from the defect's centre", "place": "3.2 Å into the amorphous SiO₂ from interface 1", "bonds_angstrom": {"O200": 1.725, "O182": 1.731, "O192": 1.741}, "bond_angles_degrees": [89, 98, 102], "iao_charge": 0.85, "Si 2p shift, eV": {"HSE06": -4.06, "r²SCAN": -4.05, "PBEsol": -3.72}, "parts_of_PBEsol's_shift_eV": {"initial_state": -2.94, "final_state": -0.78}, "change_eV": {"HSE06": -4.26, "r²SCAN": -4.25, "PBEsol": -3.92}, "parts_of_PBEsol's_change_eV": {"initial_state": -3.21, "final_state": -0.71}, "size_check_eV": -0.1}, {"atom": "Si134", "which": "1.6 Å from the defect's centre", "place": "2.1 Å into the amorphous SiO₂ from interface 1", "bonds_angstrom": {"O95": 1.713, "O58": 1.794, "O83": 1.867}, "bond_angles_degrees": [83, 87, 96], "iao_charge": 0.81, "Si 2p shift, eV": {"HSE06": -3.0, "r²SCAN": -3.09, "PBEsol": -2.8}, "parts_of_PBEsol's_shift_eV": {"initial_state": -2.02, "final_state": -0.78}, "change_eV": {"HSE06": -3.39, "r²SCAN": -3.46, "PBEsol": -3.14}, "parts_of_PBEsol's_change_eV": {"initial_state": -2.56, "final_state": -0.58}, "size_check_eV": -0.06}, {"atom": "O180", "which": "4.7 Å from the defect's centre", "place": "1.0 Å into the amorphous HfO₂ from interface 1", "bonds_angstrom": {"Si153": 1.632, "Hf34": 2.079, "Hf23": 2.219}, "bond_angles_degrees": [97, 107, 141], "iao_charge": -0.82, "O 1s shift, eV": {"HSE06": 0.2, "r²SCAN": 0.22, "PBEsol": 0.2}, "parts_of_PBEsol's_shift_eV": {"initial_state": -0.31, "final_state": 0.51}, "change_eV": {"HSE06": -0.72, "r²SCAN": -0.7, "PBEsol": -0.66}, "parts_of_PBEsol's_change_eV": {"initial_state": -0.6, "final_state": -0.06}, "size_check_eV": -0.06}], "near_atoms_angstrom": {"Si134": [-0.93, -0.81, -0.94], "Si155": [1.26, 1.27, 0.09], "O182": [0.53, 1.37, 1.66], "O83": [0.29, -1.21, -2.3], "O192": [0.38, 2.58, -0.66], "O58": [-1.62, 0.29, -2.17], "O168": [-1.94, 0.58, 2.04], "Si121": [-0.54, 0.92, 2.7], "O76": [2.46, -1.75, -0.92], "O95": [-1.81, -2.2, -1.43], "Si131": [1.36, -2.36, -1.92], "O200": [2.63, 2.09, 0.73], "O111": [-1.78, -2.01, 2.3], "Si126": [-0.05, 2.81, -2.17], "O93": [-0.13, -0.41, 3.56], "O161": [0.4, 1.65, -3.21], "O51": [-3.68, 0.21, 0.21], "O180": [-2.05, -1.13, -4.09]}, "PBEsol's initial-state changes of the near atoms' lines, with no hole, eV": {"Si134 2p": -2.56, "Si155 2p": -3.21, "O182 1s": -1.92, "O83 1s": -1.31, "O192 1s": -1.85, "O58 1s": -0.93, "O168 1s": -0.97, "Si121 2p": -1.21, "O76 1s": -0.87, "O95 1s": -1.67, "Si131 2p": -0.87, "O200 1s": -2.23, "O111 1s": -0.63, "Si126 2p": -0.94, "O93 1s": -1.0, "O161 1s": -0.79, "O51 1s": -0.65}}], "agreement_of_the_functionals_on_the_changes": {"margin": 0.1, "all methods": {"on_each_atom's_sign": {"agree": 11, "disagree": 0, "too_close_to_tell": 1}, "on_each_pair's_order": {"agree": 63, "disagree": 0, "too_close_to_tell": 3}}, "r²SCAN against HSE06": {"on_each_atom's_sign": {"agree": 11, "disagree": 0, "too_close_to_tell": 1}, "on_each_pair's_order": {"agree": 63, "disagree": 0, "too_close_to_tell": 3}, "mean_difference": -0.0292, "mean_absolute_difference_as_percent_of_the_mean_size": 2.4, "mean_absolute_difference_in_changes_between_atoms_as_percent_of_their_mean_size": 2.1}, "PBEsol against HSE06": {"on_each_atom's_sign": {"agree": 11, "disagree": 0, "too_close_to_tell": 1}, "on_each_pair's_order": {"agree": 63, "disagree": 0, "too_close_to_tell": 3}, "mean_difference": 0.0625, "mean_absolute_difference_as_percent_of_the_mean_size": 8.3, "mean_absolute_difference_in_changes_between_atoms_as_percent_of_their_mean_size": 8.5}}, "median minutes for one hole on 32 CPUs, with each functional starting from the last one's orbitals": {"PBEsol": 4.8, "r²SCAN": 5.2, "HSE06": 27.4}, "run_times": ["single points of the ground state in VASP, in PBEsol, then r²SCAN, then HSE06, 5 runs (224 to 225 atoms): 2,423 to 4,255 s each on 32 vCPUs (AMD EPYC, Intel Xeon).", "single points with a core hole in VASP, in PBEsol, then r²SCAN, then HSE06, 24 runs (224 to 225 atoms): 1,766 to 5,638 s each on 32 vCPUs (AMD EPYC, Intel Xeon).", "single points with a core hole in VASP, in PBEsol, then r²SCAN, 3 runs (224 atoms): 1,299 to 2,882 s each on 32 vCPUs (AMD EPYC, Intel Xeon).", "single points with a core hole and no empty bands in VASP, from PBEsol's ground state, in PBEsol, then r²SCAN (224 atoms): 493 s on 32 vCPUs (Intel Xeon)."]}